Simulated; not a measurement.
{"formula": "Mg3SeS2", "space_group": "Cc", "property": "Pockels effect", "method": {"name": "r²SCAN perturbation theory for χ⁽²⁾, the Raman tensors, the Born charges and the vibrations at Γ, in a clamped cell at 0 K and at low optical frequency", "program": "The DFT code for the response and the vibrations for the crystal's structure, with our own scripts for combining those by Veithen, Gonze and Ghosez's formula", "known_error": "In our tests on ten bulk crystals with gaps over 1.5 eV in r²SCAN, a main entry was typically 16% from the measured one and 0.6 to 1.3 times it, but three or four times off against films of AlN and GaN, and other entries were rougher."}, "notes": ["r is in Voigt's notation, with x along a, y along b and z normal to both. Symmetry gives the entries that aren't listed, and all change sign in the inverted crystal.", "Each largest value is over all polarisations of the light and directions of the field. The field's sense, which isn't given, is the one that makes r positive, and its parts' signs follow that.", "A field E changes the refractive index n by −n³rE/2.", "The electrons' and the ions' parts are given for the six largest entries only.", "The remaining notes are on the crystal's structure and ground state.", "The gap in r²SCAN is typically 20 to 30% too narrow, by our tests."], "structure": {"cell": {"a": 7.048, "b": 12.214, "c": 7.043, "beta": 109.4}, "sites": [["Mg", "4a", 0, 0.0828, 0], ["Mg", "4a", 0.0153, 0.2435, 0.5009], ["Mg", "4a", 0.0179, 0.4105, 0.013], ["Se", "4a", 0.3858, 0.0851, 0.1286], ["S", "4a", 0.3856, 0.2524, 0.6301], ["S", "4a", 0.3863, 0.4172, 0.1297]], "relaxed_in": "r²SCAN", "starting_structure": "a calculated one from the Alexandria database"}, "values": {"largest_r_pm_per_V": 0.19, "largest_n3r_pm_per_V": 1.52, "largest_n3r_over_the_permittivity_along_the_field_pm_per_V": 0.24, "of_the_largest_r": {"light_polarised": "at θ = 73° from z and φ = 120° from x", "field": "at θ = 68° from z and φ = 122° from x", "electrons_part_pm_per_V": -0.6, "ions_part_pm_per_V": 0.79, "clamped_permittivity_along_the_field": 6.43, "vibrations_that_give_most": [{"frequency_cm-1": 332, "part_pm_per_V": 0.18, "kinetic_energy": "56% on Mg and 44% on S"}, {"frequency_cm-1": 296, "part_pm_per_V": 0.17, "kinetic_energy": "66% on Mg and 26% on S"}, {"frequency_cm-1": 335, "part_pm_per_V": 0.13, "kinetic_energy": "56% on Mg and 44% on S"}]}, "r_pm_per_V": {"r33": -0.16, "r21": -0.14, "r62": -0.14, "r11": 0.12, "r13": 0.1, "r23": 0.09, "r51": 0.09, "r42": 0.08, "r31": 0.0, "r53": 0.0}, "electrons_parts_pm_per_V": {"r33": 0.62, "r21": 0.42, "r62": 0.42, "r11": -0.43, "r13": -0.3, "r23": -0.3}, "ions_parts_pm_per_V": {"r33": -0.77, "r21": -0.56, "r62": -0.56, "r11": 0.55, "r13": 0.4, "r23": 0.4}, "refractive_indices_for_light_polarised": {"at θ = 67° from z and φ = 0° from x": 1.984, "along b": 1.984, "at θ = 23° from z and φ = 180° from x": 1.985}}, "ground_state": {"method": "r²SCAN", "program": "dft", "energy_above_hull_meV_per_atom": 27, "magnetic_order": "none"}, "notes_on_the_results": {"notes": ["The electrons' response keeps r²SCAN's own gap, which is about 3.7 eV on its k-mesh, though a mesh can miss the band edges. The cell is clamped, as above its acoustic resonances, so the part that a piezoelectric strain adds is left out.", "The product n³r is largest for about the same light and field as r.", "The ratio of n³r to the clamped permittivity along the field is largest for about the same light and field as r.", "The largest r is a small remainder of larger parts that nearly cancel, so in proportion it's less sure than usual, and may depend much on the structure.", "The structure was relaxed with older ones."]}, "run_times": {"this_property": ["r²SCAN DFPT Γ-point phonons, permittivity and Born charges with their ground state (12 atoms, 36 k-points, further k-points of its own for the field's response): 58 s on 16 vCPUs (Intel Xeon).", "r²SCAN DFPT Raman tensors and χ⁽²⁾ with their ground state (12 atoms, 3×3×3 k-mesh, further k-points of its own for the field's response): 4.9 min on 16 vCPUs (Intel Xeon).", "Together these used 94 vCPU-minutes."]}}